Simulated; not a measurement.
{"material": "amorphous Si₇₉Zr₁₆Al₅ oxynitride with 46% N", "family": "silicate glasses and oxynitrides", "design": {"base": "Si", "second": "Al", "second_percent": 5, "third": "Zr", "third_percent": 16, "fourth": null, "fourth_percent": 0, "nitrogen": 46}, "nominal_atomic_percent": {"Al": 1.92, "N": 28.35, "O": 33.28, "Si": 30.32, "Zr": 6.14}, "method": "One cell of this glass, which learned potentials quenched from the melt and DFT then relaxed. One cell's values scatter about the glass's. Springs kept the hot anions from pairing. So fast a quench leaves more disorder than a real glass has, and the composition may really crystallise or unmix. VASP then calculated the cells in r²SCAN+rVV10 at one k-point, without spin. A learned potential proposes how the ions follow a strain or a field, and directions in which it slides are pinned. That can leave one cell's modulus a fifth too high. The moduli are Voigt's averages, an upper bound. Neighbours are counted within 1.32 times the cation's usual distance to its three nearest anions, and their means are over the cations. The mean bond length averages each kind of bond's median. The formation energy is from the elements' crystals and molecules, with no correction. The electrons' responses are plain r²SCAN's. The spectrum is of independent electrons on a finer mesh, with the empty bands raised by HSE06's shift. Tauc's line is fitted where α is 30,000 to 200,000 per cm, and no gap is given where it ends well below the cells' lowest transitions. The index is at 633 nm, from ε∞ in a finite field, with that spectrum's dispersion.", "check_against_measurements": {"summary": "Against measurements on dense films and bulk glasses of oxides and oxynitrides, this method's mean error, and its root-mean-square error in a change, were: density 1% low and 5% (45 cases); Young's modulus 18% low and 21% (29 cases); index 1% high and 3% (34 cases); dielectric constant κ 3% low and 37% (76 cases); Tauc gap 13% low and 23% (31 cases, and 1 with no value). Over amorphous materials of all sorts, they were 1% high and 2% for 50 bond lengths, and 1% high and 13% for 53 coordination numbers. No formation energy or thermal conductivity was compared.", "properties": {"density": {"bar": "met", "least_change_taken_as_resolved": "12%"}, "Young's modulus": {"bar": "missed, with an error in a change of 21% (23% among films), against a bar of 11% and 64% for predicting no change", "least_change_taken_as_resolved": "26%"}, "refractive index": {"bar": "missed, with an error in a change of 4.1% among films, against a bar of 3.5% and 19% for predicting no change", "least_change_taken_as_resolved": "7%"}, "dielectric constant κ": {"bar": "missed, with an error in a change of 37% (45% among films), against a bar of 15% and 90% for predicting no change", "least_change_taken_as_resolved": "45%"}, "Tauc gap": {"bar": "missed, with an error in a change of 23%, against a bar of 9% and 39% for predicting no change", "least_change_taken_as_resolved": "26%"}, "mean bond length": {"bar": "missed, with an error in a change of 2.7% among films, against a bar of 2% and 22% for predicting no change", "least_change_taken_as_resolved": "4%"}, "mean coordination number": {"bar": "missed, with an error in a change of 13% (15% among films), against a bar of 10% and 69% for predicting no change", "least_change_taken_as_resolved": "17%"}}}, "atoms_in_the_cell": {"Al": 2, "N": 28, "O": 33, "Si": 30, "Zr": 6}, "density_g_per_cm3": 3.119, "mean_coordination": 4.158, "mean_bond_length_angstrom": 1.77, "formation_energy_ev_per_atom": -2.084, "static_dielectric_constant": 8.225, "refractive_index": 1.861, "tauc_gap_ev": 4.07, "electronic_dielectric_constant": 3.364, "hse06_gap_between_levels_at_gamma_ev": 4.153, "failures": ["It gave no elastic constants. They came out unstable, which this method's noise can cause."], "structure_from_the_learned_potential": {"cubic_cell_side_angstrom": 10.813, "positions_angstrom": {"Al": [[6.968, 7.791, 5.352], [2.124, 6.159, 0.219]], "N": [[5.235, 3.211, 0.801], [6.83, 6.857, 1.55], [1.9, 7.582, 6.961], [4.572, 8.48, 2.192], [9.717, 0.76, 4.73], [2.999, 4.521, 10.73], [7.573, 4.165, 7.377], [9.201, 2.273, 7.119], [5.213, 2.688, 3.585], [7.509, 2.55, 4.836], [2.534, 8.535, 4.383], [2.595, 9.984, 1.884], [2.046, 7.053, 1.951], [3.25, 1.375, 10.216], [9.356, 6.533, 2.762], [3.521, 5.152, 7.669], [5.662, 5.676, 9.81], [2.325, 0.628, 4.252], [6.881, 9.577, 0.68], [6.539, 8.941, 8.949], [3.827, 2.276, 6.358], [2.77, 3.434, 4.466], [10.103, 4.348, 9.069], [0.421, 1.21, 2.341], [4.963, 3.271, 8.852], [7.188, 4.475, 2.794], [4.365, 9.738, 10.335], [0.308, 9.552, 3.534]], "O": [[4.857, 0.539, 1.558], [10.716, 3.175, 0.541], [0.352, 6.753, 4.695], [8.65, 7.349, 5.297], [2.814, 6.02, 4.852], [0.829, 4.079, 2.683], [7.013, 0.721, 2.862], [0.345, 5.791, 0.17], [4.393, 7.612, 7.883], [9.175, 4.748, 4.734], [4.428, 5.009, 2.61], [6.438, 1.723, 7.306], [5.567, 0.626, 5.199], [8.68, 4.974, 0.659], [6.106, 9.128, 6.187], [9.284, 2.91, 2.802], [8.639, 6.959, 9.577], [5.323, 4.398, 5.783], [6.137, 0.851, 9.776], [10.56, 8.449, 0.322], [2.104, 2.935, 8.336], [7.058, 8.982, 3.263], [1.179, 10.064, 6.217], [2.797, 2.05, 1.784], [10.709, 8.847, 8.21], [5.925, 7.005, 4.19], [0.933, 2.127, 6.105], [9.095, 10.297, 2.185], [4.391, 0.103, 7.834], [7.829, 2.719, 9.453], [2.185, 6.971, 9.455], [6.698, 6.981, 7.065], [2.165, 10.01, 8.652]], "Si": [[2.923, 8.4, 2.69], [2.068, 0.718, 2.511], [4.401, 3.411, 4.943], [1.32, 9.139, 7.54], [10.166, 0.121, 3.259], [6.098, 10.056, 10.109], [9.558, 6.351, 4.46], [6.347, 1.52, 4.06], [6.357, 2.224, 9.003], [8.848, 3.527, 8.376], [5.011, 1.002, 6.661], [5.847, 8.352, 7.564], [1.865, 7.216, 5.281], [8.299, 3.696, 3.826], [8.028, 5.755, 1.964], [4.171, 1.814, 0.842], [10.04, 4.599, 10.701], [4.218, 9.87, 1.221], [4.737, 4.351, 10.332], [1.56, 9.92, 4.637], [7.476, 10.118, 2.153], [2.313, 2.03, 5.245], [3.481, 10.739, 9.269], [6.035, 7.75, 2.772], [10.763, 2.836, 2.202], [10.224, 1.613, 5.968], [7.658, 2.747, 6.474], [3.001, 6.731, 8.012], [3.52, 3.48, 7.789], [5.596, 3.897, 2.404]], "Zr": [[1.817, 2.929, 10.251], [6.881, 7.326, 10.354], [10.805, 7.937, 2.176], [2.52, 5.042, 3.178], [5.778, 5.299, 7.632], [10.485, 7.396, 9.512]]}}, "structure_relaxed_by_dft": {"cubic_cell_side_angstrom": 10.797, "positions_angstrom": {"Al": [[6.944, 7.823, 5.321], [2.124, 6.152, 0.228]], "N": [[5.232, 3.202, 0.79], [6.819, 6.851, 1.543], [1.897, 7.575, 6.952], [4.558, 8.456, 2.176], [9.684, 0.758, 4.731], [2.997, 4.517, 10.705], [7.569, 4.164, 7.366], [9.188, 2.261, 7.117], [5.209, 2.68, 3.567], [7.5, 2.549, 4.831], [2.54, 8.518, 4.38], [2.586, 9.964, 1.881], [2.033, 7.039, 1.954], [3.255, 1.379, 10.192], [9.339, 6.526, 2.756], [3.518, 5.154, 7.648], [5.655, 5.676, 9.786], [2.331, 0.628, 4.239], [6.894, 9.567, 0.678], [6.541, 8.926, 8.935], [3.829, 2.265, 6.35], [2.776, 3.431, 4.458], [10.106, 4.333, 9.056], [0.406, 1.193, 2.343], [4.961, 3.276, 8.831], [7.17, 4.475, 2.793], [4.372, 9.727, 10.315], [0.314, 9.537, 3.559]], "O": [[4.845, 0.532, 1.561], [10.688, 3.157, 0.537], [0.34, 6.754, 4.7], [8.623, 7.368, 5.274], [2.799, 5.997, 4.847], [0.815, 4.058, 2.68], [7.028, 0.725, 2.851], [0.352, 5.773, 0.179], [4.369, 7.634, 7.887], [9.166, 4.75, 4.729], [4.409, 4.999, 2.596], [6.425, 1.724, 7.297], [5.566, 0.625, 5.181], [8.667, 4.967, 0.655], [6.062, 9.138, 6.174], [9.254, 2.907, 2.795], [8.641, 6.924, 9.551], [5.331, 4.371, 5.78], [6.134, 0.852, 9.76], [10.556, 8.433, 0.333], [2.108, 2.93, 8.324], [7.027, 8.97, 3.274], [1.197, 10.06, 6.218], [2.78, 2.044, 1.765], [10.684, 8.838, 8.198], [5.9, 6.99, 4.187], [0.939, 2.12, 6.098], [9.095, 10.228, 2.204], [4.389, 0.09, 7.816], [7.82, 2.729, 9.451], [2.167, 6.964, 9.443], [6.674, 6.989, 7.035], [2.162, 9.991, 8.651]], "Si": [[2.913, 8.378, 2.686], [2.056, 0.713, 2.501], [4.402, 3.399, 4.929], [1.32, 9.128, 7.537], [10.149, 0.109, 3.275], [6.102, 10.043, 10.095], [9.534, 6.353, 4.456], [6.347, 1.519, 4.045], [6.348, 2.23, 8.997], [8.846, 3.523, 8.362], [5.011, 0.988, 6.643], [5.824, 8.352, 7.554], [1.862, 7.203, 5.275], [8.28, 3.698, 3.825], [8.015, 5.747, 1.958], [4.168, 1.81, 0.838], [10.026, 4.589, 10.684], [4.201, 9.85, 1.213], [4.728, 4.35, 10.313], [1.576, 9.906, 4.64], [7.471, 10.097, 2.155], [2.316, 2.028, 5.233], [3.482, 10.727, 9.258], [6.013, 7.73, 2.764], [10.73, 2.814, 2.194], [10.213, 1.599, 5.972], [7.647, 2.743, 6.465], [2.993, 6.723, 7.996], [3.521, 3.48, 7.769], [5.585, 3.889, 2.392]], "Zr": [[1.804, 2.925, 10.235], [6.883, 7.308, 10.328], [10.78, 7.946, 2.192], [2.499, 5.028, 3.168], [5.781, 5.297, 7.602], [10.491, 7.377, 9.5]]}}, "run_times": ["melt and quench on the learned potential PET-MAD-S 1.6, 6 runs (99 atoms): 2,876 to 6,557 s each on 4 vCPUs (AMD EPYC, Intel Xeon).", "r²SCAN+rVV10 relaxation in VASP, 6 runs (99 atoms): 186 to 415 s each on 16 vCPUs (AMD EPYC, Intel Xeon).", "r²SCAN response to a field in VASP, 4 runs (99 atoms): 745 to 1,683 s each on 16 vCPUs (AMD EPYC, Intel Xeon).", "r²SCAN+rVV10 force constants in VASP, 4 runs (99 atoms): 307 to 394 s each on 16 vCPUs (Intel Xeon).", "r²SCAN+rVV10 elastic constants in VASP, 5 runs (99 atoms): 519 to 635 s each on 16 vCPUs (AMD EPYC, Intel Xeon).", "HSE06 levels in VASP, 4 runs (99 atoms): 101 to 178 s each on 16 vCPUs (AMD EPYC, Intel Xeon).", "r²SCAN optical spectrum in VASP, 4 runs (99 atoms): 410 to 584 s each on 16 vCPUs (AMD EPYC, Intel Xeon).", "r²SCAN+rVV10 elastic constants in VASP, with no result: 1,055 s on 16 vCPUs (AMD EPYC)."]}